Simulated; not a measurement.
{"formula": "MnFeF4", "space_group": "P2_1/c", "property": "electric field gradients and quadrupole couplings", "method": {"name": "r²SCAN+U (U = 1.7 eV on Mn and 2.5 eV on Fe)", "program": "dft", "known_error": "In our tests on 74 crystals, none a known magnet or with a U, 83 quadrupole couplings lay typically 10% from the measured ones, but small ones can be far off, and in four salts with nearly degenerate d orbitals Fe's Mössbauer splittings were mostly 1.6 to 3 times too large."}, "notes": ["The gradients are for atoms at rest. Vzz is the tensor's principal value of largest size. A coupling is the size of eQVzz/h, for the isotope's tabulated quadrupole moment Q (Stone, IAEA, INDC(NDS)-0833, 2021). A site's number counts its element's sites in the structure's order.", "The gradients are those of the magnetic state, whose order, uneven filling of the orbitals or slight distortion can give a site a gradient or an asymmetry that the structure's symmetry forbids. Where it makes a site's atoms differ, the largest is given. An NQR line leaves out the hyperfine field of that order, which would split it.", "The remaining notes are on the crystal's structure and ground state.", "In our tests on five chlorides and bromides, the gap in r²SCAN with a U was up to 1.5 eV too narrow. We have tested no fluoride, whose gap may be several eV too narrow.", "r²SCAN+U can choose the wrong magnetic order, or give one to a crystal that really has none."], "caution": "The crystal's structure or ground state is in some doubt; see the notes after the results.", "structure": {"cell": {"a": 5.828, "b": 4.805, "c": 5.832, "beta": 110.69}, "sites": [["Mn", "2a", 0, 0, 0], ["Fe", "2d", 0.5, 0, 0.5], ["F", "4e", 0.1529, 0.1883, 0.3489], ["F", "4e", 0.3533, 0.7039, 0.6501]], "relaxed_in": "r²SCAN+U (U = 1.7 eV on Mn and 2.5 eV on Fe)", "starting_structure": "a guess, made by putting other elements into another crystal's structure, and relaxing or resizing it with learned potentials"}, "values": {"sites": {"Mn": {"Vzz_1e21_V_per_m2": 3.4, "asymmetry": 0.09, "Vzz_axis": "at 89° to its shortest bond (to F)", "isotope": "55Mn", "quadrupole_coupling_size_MHz": 27.1, "highest_NQR_line_MHz": 8.12}, "Fe": {"Vzz_1e21_V_per_m2": 17.0, "asymmetry": 0.29}, "F1": {"Vzz_1e21_V_per_m2": -5.67, "asymmetry": 0.33}, "F2": {"Vzz_1e21_V_per_m2": -6.03, "asymmetry": 0.64}}}, "ground_state": {"method": "r²SCAN+U", "program": "dft", "energy_above_hull_meV_per_atom": 2, "magnetic_order": "antiferromagnetic"}, "notes_on_the_results": {"notes": ["Among the atoms of Mn, Vzz lies along 2 different directions.", "By Löwdin's projections, Mn's d orbitals hold 5.19 electrons, and dxy + dx²−y² − (dxz + dyz)/2 − dz² is +0.02, with z along the axis of Vzz. These counts move charge from anions to cations, so they compare only between sites with like neighbours, and to about 0.03 electron. A positive imbalance makes Vzz more positive, but uneven p orbitals, which aren't counted, often outweigh it.", "The remaining notes are on the crystal's structure and ground state.", "The electrons with a U may settle in several states, and this is the lowest that a search found in this cell."]}, "run_times": {"this_property": ["r²SCAN+U single point with electric field gradients (12 atoms, 240 k-points, spin-polarised): 37 s on 16 vCPUs (AMD EPYC).", "r²SCAN+U single point (12 atoms, 240 k-points, spin-polarised): 30 s on 16 vCPUs (AMD EPYC).", "Together these used 18 vCPU-minutes."]}}